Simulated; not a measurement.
{"formula": "Ba3Gd4O9", "space_group": "R3", "property": "surface energy and band edges", "of": {"face": "(0 1 -1 2)", "terminations": ["O, with Ba at 0.20 Å, GdO at 0.94 Å, GdO at 1.50 Å and O at 1.72 Å beneath it as cut", "BaO, with O at 0.59 Å beneath it as cut"]}, "method": {"name": "r²SCAN on a slab", "program": "dft"}, "notes": ["The slab's two sides differ, so its energy and stress are their means, and any pair of numbers is in the order of the terminations.", "The slab is bare and stoichiometric. A learned potential (PET-OMat, with Tb for Gd) chose its cut.", "The remaining notes are on the crystal's structure and ground state.", "The gap in r²SCAN is typically 20 to 30% too narrow, by our tests.", "r²SCAN can choose the wrong magnetic order, or give one to a crystal that really has none."], "caution": "Some of these results are doubtful; see the notes after them.", "structure": {"cell": {"a": 6.165, "c": 25.827}, "sites": [["Ba", "3a", 0, 0, 0], ["Ba", "3a", 0, 0, 0.1676], ["Ba", "3a", 0, 0, 0.5784], ["Gd", "3a", 0, 0, 0.3024], ["Gd", "3a", 0, 0, 0.4282], ["Gd", "3a", 0, 0, 0.7397], ["Gd", "3a", 0, 0, 0.8661], ["O", "9b", 0.0151, 0.4304, 0.0289], ["O", "9b", 0.0939, 0.759, 0.9174], ["O", "9b", 0.1023, 0.3449, 0.4747]], "relaxed_in": "r²SCAN", "starting_structure": "a calculated one from the Open Quantum Materials Database", "slab": {"atoms": 80, "thickness_A": 24.7, "surface_cell": {"a": 6.17, "b": 9.32, "gamma": 90.0}}}, "values": {"mean_surface_energy_J_per_m2": null, "ionisation_energy_eV": null, "electron_affinity_eV": null}, "ground_state": {"method": "r²SCAN", "program": "dft", "energy_above_hull_meV_per_atom": 33, "magnetic_order": "ferrimagnetic", "kind_of_order_is_decided_in_this_method": false}, "notes_on_the_results": {"notes": ["As cut, the slab has an electric field inside, from a polar cut or from charge that passes between its sides, and it wasn't relaxed. Another termination of this face needn't have one. Such a field tilts a slab's levels, and makes its energy depend on its thickness. So its figures are unreliable, and none is given as a value.", "The cut breaks 8.7 Ba–O (2.63 to 3.28 Å) and 5.2 Gd–O (2.23 to 2.26 Å) bonds per nm², besides 7.0 Ba–O (3.54 to 3.64 Å) contacts, for the two new faces together.", "The remaining notes are on the crystal's structure and ground state.", "The magnetic order is undecided, since the lowest states are too close to rank with confidence. Its opposed Gd moments are equal, as in an antiferromagnet, and it counts as ferrimagnetic only because no symmetry relates their sites."], "on_the_method": {"known_error": "None applies, since it gives no value."}}, "run_times": {"this_property": ["The learned potential PET-OMat, first guess at the structure, which DFT may not use (16 atoms): 13 s on 4 vCPUs (AMD EPYC).", "The learned potential PET-OMat, screening and relaxations of candidate slabs, 4 runs (at most 96 atoms): from 70 s (1 face) to 5.0 min (14 faces) on 16 vCPUs, summing to 10 min.", "r²SCAN single point, 16 runs (spin-polarised): from 39 s (48 atoms, 4 k-points, cell with vacuum) to 17 min (64 atoms, 30 k-points, cell with vacuum) on 16 vCPUs (Intel Xeon), summing to 83 min.", "r²SCAN single point, 3 runs (16 atoms, spin-polarised): from 77 s (48 k-points) to 1.7 min (60 k-points) on 4 vCPUs (Intel Xeon), summing to 4.6 min.", "r²SCAN single point, 4 runs (spin-polarised, cell with vacuum): from 13 min (80 atoms, 45 k-points) to 29 min (96 atoms, 30 k-points) on 32 vCPUs (Intel Xeon), summing to 73 min.", "r²SCAN single point, unfinished (48 atoms, 16 k-points, spin-polarised, cell with vacuum): 5.0 h on 16 vCPUs (Intel Xeon).", "r²SCAN relaxation in a fixed cell, 7 runs (spin-polarised, cell with vacuum): from 2.0 min (48 atoms, 6 k-points, 9 steps) to 15 min (96 atoms, 12 k-points, 7 steps) on 16 vCPUs (Intel Xeon), summing to 43 min.", "HSE06 single point with band energies (16 atoms, 25 k-points, bands at 3 k-points, spin-polarised): 91 s on 16 vCPUs (Intel Xeon).", "r²SCAN single point with band energies, 2 runs (16 atoms, bands at 1 k-point, spin-polarised): 27 s (25 k-points) and 29 s (32 k-points) on 4 vCPUs (Intel Xeon).", "r²SCAN single point with band energies, 2 runs (80 atoms, 8 k-points, bands at 17 k-points, spin-polarised, cell with vacuum): 7.8 to 8.9 min each on 16 vCPUs (Intel Xeon).", "HSE06 single point, 2 runs (spin-polarised, cell with vacuum): 3.6 min (48 atoms, 4 k-points) and 28 min (64 atoms, 6 k-points) on 16 vCPUs (Intel Xeon).", "Together these used 169 vCPU-hours.", "These runs were for 7 cuts of its faces together."]}}